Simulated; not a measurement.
{"formula": "MgPd5Cu2", "space_group": "I4/mmm", "property": "plasma frequency and Fermi velocity", "method": {"name": "r²SCAN", "program": "The DFT code and BoltzTraP2 26.3.1", "known_error": "In our tests on 28 metals, its plasma frequencies missed the measured ones by 13% in the median and were mostly too high, most of all in the magnets Fe and FeSn, at 1.7 and 2.6 times the measured."}, "notes": ["BoltzTraP2 interpolated the bands from 2844 irreducible k-points. The sums over the Fermi surface are at 300 K, without spin–orbit coupling. The plasma frequency is Drude's, unscreened. All electrons are taken to have one mean free path λ, which isn't calculated. Correlations that make electrons heavier are left out."], "values": {"plasma_frequency_eV": 5.81, "rms_fermi_velocity_1e5_m_per_s": 5.36, "resistivity_times_mean_free_path_1e-16_ohm_m2": 8.84, "lowest_plasma_frequency_eV": 5.31, "highest_plasma_frequency_eV": 6.04, "resistivity_times_mean_free_path_along_best_axis_1e-16_ohm_m2": 7.85, "resistivity_times_mean_free_path_along_worst_axis_1e-16_ohm_m2": 11.8}, "structure": {"cell": {"a": 5.603, "c": 7.236}, "sites": [["Mg", "2a", 0, 0, 0], ["Pd", "2b", 0, 0, 0.5], ["Pd", "8f", 0.25, 0.25, 0.25], ["Cu", "4c", 0, 0.5, 0]], "relaxed_in": "r²SCAN", "starting_structure": "a calculated one from the Alexandria database"}, "ground_state": {"method": "r²SCAN", "program": "dft", "energy_above_hull_meV_per_atom": 35, "magnetic_order": "none"}, "notes_on_the_results": {"notes": ["The plasma frequency is 6.04 eV in the ab plane and 5.31 along c, with a root mean square of 5.81. On their own k-mesh, these sums have 0.64 states per eV and atom at the Fermi level.", "The resistivity times λ is 7.85 × 10⁻¹⁶ Ω m² in the ab plane and 11.8 along c, with a harmonic mean of 8.84."]}, "run_times": {"this_property": ["r²SCAN single point with band energies, 2 runs (8 atoms, 384 k-points): 16 s (bands at 75 k-points) and 21 s (bands at 163 k-points) on 4 vCPUs (AMD EPYC).", "r²SCAN single point with band energies, 9 runs (8 atoms, 384 k-points): from 10 s (bands at 1,063 k-points) to 39 s (bands at 948 k-points) on 16 vCPUs (AMD EPYC), summing to 2.7 min.", "BoltzTraP2, band interpolation and Boltzmann transport, 5 runs (8 atoms, 7 bands): from 12 s (163 irreducible k-points) to 66 s (2,844 irreducible k-points) on 4 vCPUs, summing to 2.1 min.", "Together these used 54 vCPU-minutes."]}}